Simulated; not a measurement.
{"formula": "MnCoGe", "space_group": "P3m1", "property": "shifts of the vibrations at Γ with pressure", "method": {"name": "harmonic modes at Γ, from force constants by displacements in r²SCAN, in cells with 2% less and more volume, with the shape and atoms relaxed, in the same magnetic order", "program": "The DFT code, with our own scripts for the modes and their slopes", "known_error": "In our only test on a metal, Sb, the slope was nearly twice the measured one, while in 14 insulators without moments, half of 62 measured slopes, all under 10 cm⁻¹ per GPa, were met within 0.4."}, "notes": ["A Grüneisen parameter is −d ln ν/d ln V, and a slope is that times the frequency over the bulk modulus, both at zero pressure and 0 K.", "In our tests, two codes' Grüneisen parameters differed by up to 0.15 for lines above 170 cm⁻¹, and mostly by up to 0.4 for those from 90 to 150, and none under 90 was compared. For a line near 90 cm⁻¹ that pressure softens fast, they were −5.9 and −4.4.", "In our tests on 20 non-magnetic metals in r²SCAN, 1.5 times the k-points along each axis changed the highest line's Grüneisen parameter by 3% or less in 18, and by 10 and 14% in the other two.", "The k-points can move a metal's low modes far: in our tests a denser mesh raised one by half in one metal, and made a large imaginary one real in another.", "The remaining notes are on the crystal's structure and ground state.", "r²SCAN puts the magnetic metals Cr, Fe and Co too low in energy beside many of their compounds, so one that has been made can seem unstable, most of all where that element is among its competing phases.", "r²SCAN can give a metal moments that are too large, or that the real one lacks, and can choose the wrong order.", "r²SCAN's large moments on Mn made several metals' volumes over 5% too large in our tests."], "caution": "Some of these results are doubtful; see the notes after them.", "values": {"highest_mode_slope_cm-1_per_GPa": 3.4, "highest_mode_gruneisen_parameter": 1.47, "least_gruneisen_parameter_of_modes_from_50_cm-1": -0.9, "modes": [{"frequency_cm-1": 108, "symmetry": "E", "allowed_in": "Raman and infrared", "gruneisen_parameter": 1.7, "slope_cm-1_per_GPa": 1.5, "kinetic_energy_and_motion": "Co 56%, Ge 43%"}, {"frequency_cm-1": 144, "symmetry": "A1", "allowed_in": "Raman and infrared", "gruneisen_parameter": -0.9, "slope_cm-1_per_GPa": -1.0, "kinetic_energy_and_motion": "Ge 50%, Co 47%"}, {"frequency_cm-1": 152, "symmetry": "A1", "allowed_in": "Raman and infrared", "gruneisen_parameter": 0.7, "slope_cm-1_per_GPa": 0.8, "kinetic_energy_and_motion": "Ge 51%, Co 32%, Mn 17%; stretches Co–Ge"}, {"frequency_cm-1": 170, "symmetry": "E", "allowed_in": "Raman and infrared", "gruneisen_parameter": 1.88, "slope_cm-1_per_GPa": 2.6, "kinetic_energy_and_motion": "Mn 98%"}, {"frequency_cm-1": 178, "symmetry": "A1", "allowed_in": "Raman and infrared", "gruneisen_parameter": 0.86, "slope_cm-1_per_GPa": 1.2, "kinetic_energy_and_motion": "Mn 38%, Co 33%, Ge 28%"}, {"frequency_cm-1": 189, "symmetry": "A1", "allowed_in": "Raman and infrared", "gruneisen_parameter": 1.53, "slope_cm-1_per_GPa": 2.3, "kinetic_energy_and_motion": "Co 56%, Ge 31%; stretches Co–Ge"}, {"frequency_cm-1": 209, "symmetry": "E", "allowed_in": "Raman and infrared", "gruneisen_parameter": 1.88, "slope_cm-1_per_GPa": 3.2, "kinetic_energy_and_motion": "Mn 68%, Co 24%"}, {"frequency_cm-1": 270, "symmetry": "E", "allowed_in": "Raman and infrared", "gruneisen_parameter": 1.62, "slope_cm-1_per_GPa": 3.5, "kinetic_energy_and_motion": "Ge 58%, Co 40%; stretches Co–Ge"}, {"frequency_cm-1": 271, "symmetry": "A1", "allowed_in": "Raman and infrared", "gruneisen_parameter": 2.23, "slope_cm-1_per_GPa": 4.9, "kinetic_energy_and_motion": "Mn 99%"}, {"frequency_cm-1": 284, "symmetry": "E", "allowed_in": "Raman and infrared", "gruneisen_parameter": 1.47, "slope_cm-1_per_GPa": 3.4, "kinetic_energy_and_motion": "Ge 50%, Co 50%; stretches Co–Ge"}], "bulk_modulus_GPa": 125, "percent_change_of_axes_for_1_percent_of_volume": {"a": 0.21, "c": 0.57}}, "structure": {"cell": {"a": 4.05, "c": 5.414}, "sites": [["Mn", "1a", 0, 0, 0], ["Mn", "1a", 0, 0, 0.4982], ["Co", "1b", "1/3", "2/3", 0.218], ["Co", "1c", "2/3", "1/3", 0.7158], ["Ge", "1b", "1/3", "2/3", 0.7558], ["Ge", "1c", "2/3", "1/3", 0.2599]], "relaxed_in": "r²SCAN", "starting_structure": "a calculated one from the Materials Project"}, "ground_state": {"method": "r²SCAN", "program": "dft", "energy_above_hull_meV_per_atom": 66, "magnetic_order": "antiferromagnetic", "kind_of_order_is_decided_in_this_method": false}, "notes_on_the_results": {"notes": ["If it's really a metal, free electrons largely hide the infrared lines.", "A separate calculation of its harmonic spectrum, by frozen waves, found no imaginary mode at its own wavevectors.", "The remaining notes are on the crystal's structure and ground state.", "The crystal's structure is within 0.1 Å of space group P6_3mc.", "The crystal's relaxation began in space group P6_3/mmc with 6 atoms in the primitive cell, and didn't keep that symmetry.", "The crystal lies 66 meV per atom above another structure of this formula, one built by analogy with a form of MnRhGe, in space group Ima2.", "Another structure of this formula, one from the Materials Project in space group Pnma, lies 45 meV per atom below the crystal.", "The magnetic order is undecided, since the lowest states are too close to rank with confidence.", "Against the structure on which the magnetic orders were first compared, the lowest one's relaxation strains the crystal by up to 1.4% and shifts atoms by up to 0.14 Å."]}, "run_times": {"this_property": ["r²SCAN relaxation in a fixed cell, 5 runs (12 atoms, 576 k-points, spin-polarised): from 40 s (2 steps) to 80 s (6 steps) on 16 vCPUs (AMD EPYC), summing to 5.1 min.", "r²SCAN finite-difference Γ-point phonons with their ground state, 3 runs (12 atoms, 576 k-points, spin-polarised): 26 to 28 min each on 16 vCPUs (AMD EPYC), summing to 81 min.", "Together these used 23 vCPU-hours."]}}